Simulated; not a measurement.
{"formula": "LaCuAsF", "space_group": "P4/nmm", "property": "plasma frequency and Fermi velocity", "method": {"name": "r²SCAN", "program": "The DFT code and BoltzTraP2 26.3.1", "known_error": "In our tests on 28 metals, its plasma frequencies missed the measured ones by 13% in the median and were mostly too high, most of all in the magnets Fe and FeSn, at 1.7 and 2.6 times the measured."}, "notes": ["BoltzTraP2 interpolated the bands from 13020 irreducible k-points. The sums over the Fermi surface are at 300 K, without spin–orbit coupling. The plasma frequency is Drude's, unscreened. All electrons are taken to have one mean free path λ, which isn't calculated. Correlations that make electrons heavier are left out.", "The remaining notes are on the crystal's structure and ground state.", "r²SCAN puts Cu's and Ag's filled d levels too high, so such a compound's gap is typically 0.6 to 1.1 eV too narrow, and can close."], "caution": "Some of these results are doubtful; see the notes after them.", "values": {"plasma_frequency_eV": 0.55, "rms_fermi_velocity_1e5_m_per_s": 2.37, "resistivity_times_mean_free_path_1e-16_ohm_m2": 418, "lowest_plasma_frequency_eV": 0.22, "highest_plasma_frequency_eV": 0.66, "resistivity_times_mean_free_path_along_best_axis_1e-16_ohm_m2": 302, "resistivity_times_mean_free_path_along_worst_axis_1e-16_ohm_m2": null}, "structure": {"origin_choice": 2, "cell": {"a": 4.024, "c": 8.615}, "sites": [["La", "2c", 0.25, 0.25, 0.3124], ["Cu", "2a", 0.75, 0.25, 0], ["As", "2c", 0.25, 0.25, 0.829], ["F", "2b", 0.75, 0.25, 0.5]], "relaxed_in": "r²SCAN", "starting_structure": "a calculated one from the Alexandria database"}, "ground_state": {"method": "r²SCAN", "program": "dft", "energy_above_hull_meV_per_atom": 0, "magnetic_order": "none"}, "notes_on_the_results": {"notes": ["The plasma frequency is 0.66 eV in the ab plane and 0.22 along c, with a root mean square of 0.55. On their own k-mesh, these sums have 0.037 states per eV and atom at the Fermi level.", "The resistivity times λ is 302 × 10⁻¹⁶ Ω m² in the ab plane and 1900 along c, with a harmonic mean of 418. A product of over 999 isn't given as a value, since it is only rough, and the k-mesh's noise can make it far too low.", "In this method it has few carriers, whose number rests on a slight overlap of the bands, so these figures are only rough."]}, "run_times": {"this_property": ["r²SCAN single point with band energies, 2 runs (8 atoms, 294 k-points): 16 s (bands at 65 k-points) and 16 s (bands at 147 k-points) on 4 vCPUs (AMD EPYC).", "r²SCAN single point with band energies, 21 runs (8 atoms, 294 k-points): from 9 s (bands at 320 k-points) to 32 s (bands at 1,584 k-points) on 16 vCPUs, summing to 6.7 min.", "BoltzTraP2, band interpolation and Boltzmann transport, 5 runs (8 atoms, 4 bands): from 4 s (65 irreducible k-points) to 44 s (2,312 irreducible k-points) on 4 vCPUs (AMD EPYC), summing to 65 s.", "BoltzTraP2, band interpolation and Boltzmann transport, 2 runs (8 atoms, 4 bands): 3.1 min (6,336 irreducible k-points) and 19 min (13,020 irreducible k-points) on 32 vCPUs.", "Together these used 14 vCPU-hours."]}}